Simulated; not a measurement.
{"formula": "YBiO3", "space_group": "Pnma", "property": "point defect", "of": {"defect": "interstitial Bi"}, "method": {"name": "DD-RSH-CAM supercell at one k-point, with the atoms held where r²SCAN left them after a search in PBEsol, and corrected for its size", "program": "VASP 6.6.1, with our DFT code for the band gap and the permittivities, and pydefect 0.10.1 for the correction"}, "notes": ["Charges from +5 to −3 were calculated, in a supercell of 80 atoms whose images lie 11.5 Å apart. There, at one mean-value k-point, away from Γ, VASP relaxed 30 defect structures with PBEsol, and then, with r²SCAN, the best at each charge that the defect held. A relaxation stops, often at its first step in the second functional, once it is predicted to gain under 4 meV more in the first or 8 meV in the second, and that gain is counted. One that runs out of steps may have up to 50 meV left. The size correction (after Kumagai and Oba) uses a static permittivity of 22 to 39 by axis.", "Only its likeliest places were calculated, so a lower one may have been missed. Only the nearest neighbours are listed, so longer bonds may be left out.", "In our tests on nine oxides of Zn, Cd or main-group metals, DD-RSH-CAM's gap was always wider than the measured one, by 0.7 eV on average. So this gap may be too wide, and levels may lie nearer one edge or both than is given.", "The remaining notes are on the crystal's structure and ground state.", "With spin–orbit coupling a gap in r²SCAN is usually too narrow, so it needn't be nearer the real one than the gap without."], "caution": "Some of these results are doubtful; see the notes after them.", "structure": {"cell": {"a": 6.233, "b": 8.395, "c": 5.755}, "sites": [["Y", "4a", 0, 0, 0], ["Bi", "4c", 0.0302, 0.25, 0.4875], ["O", "4c", 0.4486, 0.25, 0.6484], ["O", "8d", 0.1798, 0.567, 0.6638]], "relaxed_in": "r²SCAN", "starting_structure": "a calculated one from the Alexandria database"}, "values": {"host_band_gap_eV": 4.53, "stable_charges": [5, 3, 1, -3], "further_charges_may_be_stable": true, "transition_levels": [{"charges": "+5/+3", "above_valence_band_eV": 0.81, "below_conduction_band_eV": 3.72}, {"charges": "+3/+1", "above_valence_band_eV": 1.96, "below_conduction_band_eV": 2.57}, {"charges": "+1/-3", "above_valence_band_eV": 2.72, "below_conduction_band_eV": 1.81}]}, "ground_state": {"method": "r²SCAN", "program": "our DFT code", "energy_above_hull_meV_per_atom": 53, "magnetic_order": "none"}, "notes_on_the_results": {"notes": ["VASP then ran DD-RSH-CAM on nine of the defect's structures and on the perfect cell, with the atoms held. Those are the states that were stable in r²SCAN or might become so, and the hybrid hasn't tested any other charge. The valence-band top is the perfect cell's highest level, moved by r²SCAN's step from its k-point to the true top, and the gap of 4.5 eV is DD-RSH-CAM's by our DFT code. These values leave out spin–orbit coupling, which narrows the ground state's gap by 0.40 eV. DD-RSH-CAM's share of exact exchange falls from 100% at short range to 20% at long range, which is the inverse of the crystal's electronic permittivity, and is half way between at 0.4 Å.", "As the Fermi level rises through the gap, the defect's charge goes from +5 to +3, then +1, then −3. (+5/+3) lies 0.81 eV above the valence-band top and 3.72 eV below the conduction-band bottom. It takes more than one electron at once, but there the charge +4 lies 0.05 eV higher, so near that a negative U isn't shown. (+3/+1) lies 1.96 eV above the valence-band top and 2.57 eV below the conduction-band bottom. It takes more than one electron at once, but there the charge +2 lies 0.10 eV higher, so near that a negative U isn't shown. (+1/−3) lies 2.72 eV above the valence-band top and 1.81 eV below the conduction-band bottom. It takes more than one electron at once (negative U), and there the charge 0 lies 0.27 eV higher, −1 lies 0.45 eV higher and −2 lies 0.36 eV higher.", "Counting from the valence-band top, the study from r²SCAN's energies, in HSE06's gap of 3.9 eV, has (+5/+3) at 0.32 eV; (+3/+1) at 1.73 eV; (+1/−3) at 2.41 eV. That puts (+5/+3) 3.62 eV, (+3/+1) 2.21 eV and (+1/−3) 1.53 eV below HSE06's conduction-band bottom.", "At a charge of +3, it has 5 O at 2.23 to 2.64 Å, and one Bi atom has moved 1.1 Å away from it. At a charge of +1, it has 3 O at 2.17 to 2.33 Å, and one Bi atom has moved 1.1 Å away from it. At a charge of +5, it has 5 O at 2.05 to 2.18 Å, and one Bi atom has moved 1.1 Å away from it. At a charge of −3, it has 2 O at 2.28 to 2.44 Å, and one O atom has moved 1.3 Å away from it.", "At a charge of +4, DD-RSH-CAM leaves a force of 1.5 eV/Å, net of any in the perfect cell, on an atom of a localised state that misses being stable by 0.05 eV, so that state might gain up to some tenths of an eV by relaxing.", "At a charge of −1 at least one starting structure didn't settle, or rearranged the whole cell, and is left out. At a charge of +5 the correction for the cell's size is 2.8 eV. It takes the charge as a point, and hasn't been tested here at so high a charge, so what rests on that state is less sure than usual.", "Another form of this crystal is 2 meV per atom lower, so this one may be unstable to a distortion that this supercell can't hold.", "The remaining notes are on the crystal's structure and ground state.", "Without spin–orbit coupling, a wide gap in r²SCAN of an oxide of Bi is typically within about 10% of the measured edge of absorption."], "on_the_method": {"known_error": "This sort of defect wasn't checked systematically, but donors' levels deeper than 0.1 eV were 0.4 eV from measured ones on average, and anion vacancies' 0.2 eV."}}, "run_times": {"this_property": ["Our DFT code, r²SCAN DFPT permittivity and Born charges with their ground state (20 atoms, 36 k-points, further k-points of its own for the field's response): 27 s on 16 vCPUs (AMD EPYC).", "Our DFT code, RPA@r²SCAN dielectric matrix at one q-point with its ground state (20 atoms, 2 k-points, 1,256 empty bands, 150 eV screening cutoff): 26 s on 16 vCPUs (AMD EPYC).", "Our DFT code, DD-RSH-CAM single point (20 atoms, 24 k-points): 79 s on 16 vCPUs (Intel Xeon).", "Our DFT code, DD-RSH-CAM's screened stand-in single point with band energies (20 atoms, 24 k-points, bands at 3 k-points): 2.2 min on 16 vCPUs (Intel Xeon).", "Our DFT code, r²SCAN single point (20 atoms, 36 k-points): 16 s on 4 vCPUs (Intel Xeon).", "Our DFT code, HSE06 single point with band energies (20 atoms, 24 k-points, bands at 3 k-points): 76 s on 16 vCPUs (AMD EPYC).", "Our DFT code, r²SCAN single point with band energies (20 atoms, 64 k-points, bands at 4 k-points): 13 s on 4 vCPUs (AMD EPYC).", "Our DFT code, r²SCAN DFPT Γ-point phonons, permittivity and Born charges with their ground state (20 atoms, 36 k-points, further k-points of its own for the field's response): 62 s on 16 vCPUs (AMD EPYC).", "pydefect, finite-size charge corrections, 45 runs: 2 to 4 s each on 4 vCPUs, summing to 1.8 min.", "Its runs, timed or not, include those on the perfect crystal, and the semilocal search for the defect's structures."]}}